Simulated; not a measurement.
{"formula": "Zr4Zn3", "space_group": "P6/mmm", "property": "magnetic ground state among collinear orders", "method": {"name": "r²SCAN", "program": "dft", "known_error": "On metals with no moment on V to Ni or in an f shell in our tests, it told rightly whether a magnet has a net moment or is an antiferromagnet in 4 of 7, gave moments to 7 of 18 that have no magnetic order, and made weak magnets' moments several times too large. Its competing phases and elements may have used one too. Put on one zero, their energies agreed within 0.13 meV per atom in nine of ten, but about one magnetic run in fifty ended in another state."}, "notes": ["The moments are spins alone, and a site's is that within a sphere whose radius is about 0.4 of its atom's shortest bond.", "A label such as Zr2 counts that element's sites, in the structure's order."], "caution": "Some of these results are doubtful; see the notes after them.", "structure": {"cell": {"a": 5.297, "c": 5.427}, "sites": [["Zr", "2c", "1/3", "2/3", 0], ["Zr", "2e", 0, 0, 0.2447], ["Zn", "3g", 0.5, 0, 0.5]], "relaxed_in": "r²SCAN", "starting_structure": "a calculated one, made by putting other elements into a structure from the Materials Project or the Crystallography Open Database and relaxing it with the learned potential PET-OMat"}, "values": {"magnetic_order": "antiferromagnetic", "kind_of_order_is_decided_in_this_method": true, "net_moment_μB_per_formula_unit": 0.0, "site_moments_μB": {"Zr2": [0.18, -0.18]}, "list_of_orders": [{"order": "the ground state's order (spins opposed in all of the Zr2–Zr2 pairs at 2.66 Å)", "energy_meV_per_magnetic_atom": -9.1}, {"order": "no moments", "energy_meV_per_magnetic_atom": 0}]}, "ground_state": {"method": "r²SCAN", "program": "dft", "energy_above_hull_meV_per_atom": 19}, "notes_on_the_results": {"notes": ["By their coarse meshes of k-points, the list's energies can be several meV off.", "Spins are opposed in all of the Zr2–Zr2 pairs at 2.66 Å and in none at 2.77 Å. The spins form (101) layers 1.8 Å apart, two up and two down. DFT often gives a metal weak moments that the real one lacks, so this one's may not be real.", "This is the lowest state found from eight collinear starts. The list's distances and energies, per magnetic atom, are from rougher runs with fewer k-points, on the structure relaxed from parallel spins. With the two compared states relaxed and with the full k-points, this state lies 5.3 meV per magnetic atom below the state without moments. The atoms that count as magnetic here are half of the Zr."]}}